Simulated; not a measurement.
{"subject": "Diffusion of one Ni adatom on V(110)", "series": ["Adatoms on V(110), in which the adatom changes", "Ni adatoms on metals' bcc (110) faces, in which the substrate's metal changes"], "substrate": "The cell has V₆₄ and one adatom, in 10.25 × 10.25 Å at 109°, and is 21.7 Å high. It was cut from the bcc crystal (a = 2.959 Å in PBEsol), with close-packed rows along x, and its lowest 32 atoms are held. The clean slab was relaxed in each semilocal method, also from one random shake, which found nothing lower by over 0.02 eV. No other reconstruction was tried, whatever the real face does.", "method": {"PBEsol": "Plane-wave PAW in the DFT code, with a cutoff of 420 eV (the middle of a smooth one), 3 × 3 k-points centred on Γ, Gaussian smearing of 0.15 eV extrapolated to zero, and a dipole correction. Sites and saddles were run without spin, unless a test of each found a lower magnetic state. Each site and saddle is converged to 0.03 eV/Å on DFT's own forces, and each saddle's DFT curvature along its path is negative or nearly zero, unless a doubt says otherwise. Forces had an SCF tolerance of 1e-6 eV an atom, which is looser than the default. Each energy had the default, and the program's search for lower electronic states. In a magnetic slab that search keeps the order of the slab's moments.", "r²SCAN+rVV10": "Converged in the same way at its own lattice constant (+0.6%), with a cutoff of 510 eV. Its points began at PBEsol's, and it had no search of its own for other sites or paths.", "RPBE": "Converged in the same way at its own lattice constant (+2.1%), with a cutoff of 420 eV. Its points began at PBEsol's, and it had no search of its own for other sites or paths.", "search": "The learned potential PET-OMat-S v1.0.0 and then PET-OMAD-S v1.0.0, corrected to this case's 10 PBEsol points, proposed the structures. From 6 unlike places it found 1 site and traced 2 paths between sites, and 2 exchanges with one surface atom, of which DFT followed the lowest if it came within about 0.6 eV of the hops. Every energy here is DFT's, but which sites a saddle joins, and the stability of each point in other directions, rest on that corrected potential. An exchange that DFT didn't follow can still end far below the adatom's lowest site.", "left_out": "The energies have no zero-point or thermal part, and no spin–orbit coupling. The cell is neutral, and the surface has no defects but those named."}, "known_errors": ["Against 87 measured barriers on flat faces, mostly of metals, r²SCAN+rVV10's median error is 26% (0.08 eV), more often too high than too low, which misses our mark of 20%. Between cases that share an adatom or a substrate and differ by over 0.1 eV, it has the right order in 169 of 186 pairs, with a mean error of 47% of the mean difference. The measurements have errors too, and those of different laboratories sometimes differ severalfold. On the 67 that all three have, the median errors are 25% in r²SCAN+rVV10, 26% in PBEsol and 19% in RPBE.", "Against 26 measured adsorption energies of metal atoms, nearly all on metals, r²SCAN+rVV10's median error is 26% (0.53 eV; always guessing the measured median gives 15%), and it binds too strongly in 21. That misses our mark of 10%.", "A harder search from other starts, begun on another potential, was made for 24 random cases of this sort. It changed none of 31 barriers by over 0.03 eV, and 2 more had a value in only one of the searches. Rearranged structures are only met by chance, and it met one over 0.1 eV below the usual search's lowest in 1 of those cases. In one its lowest site was 1.6 eV (20%) higher.", "In 15 random cases on flat metals, two more layers with a finer k-mesh and more vacuum changed barriers by a mean of 0.01 eV (2% of their mean size) and at most 0.03 eV, and adsorption energies by a mean of 0.04 eV (1% or less of their mean size) and at most 0.14 eV. In 1 case the larger cell gave no barrier. In one more the two cells' lowest sites were unlike structures, 2.8 eV apart.", "In 11 random cases on flat metals, a wider cell changed barriers by a mean of 0.01 eV (3% of their mean size) and at most 0.07 eV, and adsorption energies by a mean of 0.04 eV (1% of their mean size) and at most 0.11 eV. In one more the two cells' lowest sites were unlike structures, 1.1 eV apart."], "meanings": "An adsorption energy is from the clean slab and the free atom, and is negative where the atom binds. A barrier for hopping is the highest saddle on the lowest route that was found from the adatom's lowest site to a copy of it, less that site's energy. A structure counts as rearranged, and not as a site, if an atom of the slab has left its place, or if the adatom lies over 2 Å below where it would touch the slab from above (by covalent radii).", "doubts": ["Some of these results are doubtful; see the notes after them."], "energies_eV": {"barrier for hopping, in the easiest direction": {"PBEsol": 0.332, "r²SCAN+rVV10": 0.322, "RPBE": 0.316}, "adsorption energy": {"PBEsol": -5.422, "r²SCAN+rVV10": -4.616, "RPBE": -4.378}}, "agreement_between_methods": ["The barrier for hopping spans 0.016 eV among these 3 methods, or 5% of their mean size.", "The adsorption energy spans 1.044 eV among these 3 methods, or 22% of their mean size.", "They agree on the sign of each energy that more than one of them gives."], "rates_per_second": {"about": "At 25, 100, 250 and 400 °C, for crossing one copy of that saddle from the site that its barrier counts from, by transition-state theory with no tunnelling or recrossing. Every method takes PBEsol's prefactors, which treat the adatom alone, on a held slab, as a quantum harmonic oscillator. The prefactors haven't been checked against measurements, and an error of 0.1 eV in a barrier changes a rate 49-fold at 25 °C and 5.6-fold at 400 °C.", "hopping, in the easiest direction": {"prefactor": "2.1e12, 2.1e12, 2.1e12, 2.1e12 (from vibrations of 2.0, 3.9 and 6.9 THz at the site, and 3.8 and 6.9 THz across the saddle)", "PBEsol": "5.2e6, 6.9e7, 1.3e9, 6.9e9", "r²SCAN+rVV10": "7.6e6, 9.5e7, 1.7e9, 8.2e9", "RPBE": "9.6e6, 1.1e8, 1.9e9, 9.1e9", "fastest_over_slowest": "1.9, 1.6, 1.4, 1.3"}}, "routes_in_PBEsol": {"barrier for hopping, in the easiest direction": "Routes of this height span the whole plane. On the corrected potential one of them has 1 move, of 2.6 Å, and advances by (-0.8, 2.4) Å."}, "sites_and_saddles_in_PBEsol": {"lowest site": {"place": "a long bridge (the lattice's own site)", "nearest_neighbours_A": "2 V at 2.28, 2 V at 2.61", "height_over_the_clean_slab's_outermost_atom_A": 1.7, "most_displaced_atom_of_the_slab": "V, by 0.08 Å", "adatom's_Bader_charge_e": -0.59, "adatom's_Hirshfeld_moment_muB": 0.0, "change_in_the_work_function_eV": -0.21, "atoms_around_the_adatom_A": "Ni 0.00 0.00 0.00; V 0.88 1.24 -1.70; V -0.88 -1.24 -1.70; V 1.66 -1.18 -1.64; V -1.66 1.18 -1.64; V 0.00 0.00 -3.70; V 0.02 -3.61 -1.69; V -3.41 -1.19 -1.69; V 3.41 1.19 -1.69; V -0.02 3.62 -1.69"}, "saddle of the hop": {"energy_over_the_lowest_site_eV": 0.332, "place": "a short bridge", "nearest_neighbours_A": "2 V at 2.23", "height_over_the_clean_slab's_outermost_atom_A": 1.71, "most_displaced_atom_of_the_slab": "V, by 0.15 Å", "adatom's_Bader_charge_e": -0.57, "adatom's_Hirshfeld_moment_muB": 0.0, "change_in_the_work_function_eV": -0.2, "adatom's_rough_share_of_the_motion_along_the_path": 0.95, "atoms_around_the_adatom_A": "Ni 0.00 0.00 0.00; V 0.48 -1.29 -1.76; V -0.48 1.29 -1.75; V -2.03 -1.17 -1.61; V 2.03 1.17 -1.61; V -2.99 1.22 -1.68; V 2.99 -1.22 -1.68; V -1.28 -0.01 -3.69; V 1.28 0.01 -3.70; V -1.28 -3.59 -1.70; V 1.28 3.59 -1.70"}}, "clean_surface": {"work_function_eV": {"PBEsol": 4.88, "r²SCAN+rVV10": 4.93, "RPBE": 4.61}, "top_layer's_d_band_centre_from_the_Fermi_level_eV": {"PBEsol": {"V": 0.76}}, "largest_Hirshfeld_moment_of_an_atom_muB": {"PBEsol": 0.0, "r²SCAN+rVV10": 1.69, "RPBE": 0.61}}, "free_atom": {"moment_muB": {"PBEsol": 2.0, "r²SCAN+rVV10": 2.0, "RPBE": 2.0}}, "notes_on_the_results": {"doubts": ["The clean slab is magnetic in r²SCAN+rVV10 (up to 1.69 μB on an atom) and RPBE (up to 0.61 μB on an atom), but not in PBEsol. That magnetism may be an error of the functional, which its values then carry."]}, "run_times": ["r²SCAN+rVV10 relaxation of a bulk metal in the DFT code (1 atoms): 10 s on 8 vCPUs (AMD EPYC).", "r²SCAN+rVV10 relaxation of a clean slab (64 atoms): 3,314 s on 16 vCPUs (AMD EPYC).", "PBEsol relaxation of a bulk metal in the DFT code (1 atoms): 11 s on 8 vCPUs (AMD EPYC).", "PBEsol relaxation of a clean slab, 2 runs (64 atoms): 143 to 254 s each on 16 vCPUs (AMD EPYC).", "search for sites and paths on the learned potential PET-OMat-S v1.0.0 (65 atoms): 112 s on 8 vCPUs (AMD EPYC).", "PBEsol single points that steer the search in the DFT code, 3 runs (65 atoms): 11 to 21 s each on one H100.", "search for sites and paths on the learned potential PET-OMAD-S v1.0.0, corrected to the DFT points so far, 2 runs (65 atoms): 119 to 243 s each on 8 vCPUs (Intel Xeon).", "PBEsol points that settle a minimum, and its search for lower states, in the DFT code (65 atoms): 30 s on one H100.", "PBEsol points that settle a saddle, and its search for lower states, in the DFT code (65 atoms): 39 s on one H100.", "PBEsol single point of a clean slab, with the search for lower states, in the DFT code (64 atoms): 211 s on 16 vCPUs (AMD EPYC).", "PBEsol states of a free atom in the DFT code (1 atoms): 58 s on 8 vCPUs (AMD EPYC).", "PBEsol single points for the adatom's vibrations in the DFT code, 2 runs (65 atoms): 20 to 21 s each on one H100.", "r²SCAN+rVV10 single point of a clean slab, with the search for lower states, in the DFT code (64 atoms): 36 s on one H100.", "r²SCAN+rVV10 states of a free atom in the DFT code (1 atoms): 150 s on 8 vCPUs (AMD EPYC).", "r²SCAN+rVV10 points that settle a minimum, and its search for lower states, in the DFT code (65 atoms): 49 s on one H100.", "r²SCAN+rVV10 points that settle a saddle, and its search for lower states, in the DFT code (65 atoms): 55 s on one H100.", "RPBE relaxation of a bulk metal in the DFT code (1 atoms): 10 s on 8 vCPUs (AMD EPYC).", "RPBE relaxation of a clean slab, 2 runs (64 atoms): 353 to 383 s each on 16 vCPUs (AMD EPYC).", "RPBE single point of a clean slab, with the search for lower states, in the DFT code (64 atoms): 347 s on 16 vCPUs (AMD EPYC).", "RPBE states of a free atom in the DFT code (1 atoms): 18 s on 8 vCPUs (AMD EPYC).", "RPBE points that settle a minimum, and its search for lower states, in the DFT code (65 atoms): 44 s on one H100.", "RPBE points that settle a saddle, and its search for lower states, in the DFT code (65 atoms): 42 s on one H100."]}